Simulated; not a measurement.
{"formula": "Tl4MnCl6", "space_group": "P4/mnc", "property": "a calculation that gave no result", "of": {"calculation": "magnetocrystalline anisotropy", "settings": {"functional": "r2SCAN", "self-consistent": false}}, "method": {"name": "magnetocrystalline anisotropy, for the crystal as relaxed in r²SCAN+U+rVV10 (U = 1.7 eV on Mn)", "program": "dft"}, "notes": ["The remaining notes are on the crystal's structure and ground state.", "In our tests on five chlorides and bromides, the gap in r²SCAN with a U was up to 1.5 eV too narrow.", "With spin–orbit coupling a gap in r²SCAN+U+rVV10 is usually too narrow, so it needn't be nearer the real one than the gap without.", "r²SCAN+U+rVV10 can choose the wrong magnetic order, or give one to a crystal that really has none."], "caution": "The crystal's structure or ground state is in some doubt; see the notes after the results.", "structure": {"cell": {"a": 8.259, "c": 8.934}, "sites": [["Tl", "8g", 0.1484, 0.6484, 0.25], ["Mn", "2a", 0, 0, 0], ["Cl", "4e", 0, 0, 0.2789], ["Cl", "8h", 0.1328, 0.2871, 0]], "relaxed_in": "r²SCAN+U+rVV10 (U = 1.7 eV on Mn)", "starting_structure": "a calculated one from the Alexandria database"}, "ground_state": {"method": "r²SCAN+U+rVV10", "program": "dft", "energy_above_hull_meV_per_atom": 9, "magnetic_order": "antiferromagnetic", "kind_of_order_is_decided_in_this_method": false}, "notes_on_the_results": {"notes": ["The anisotropy is not settled, since the spins' response to spin–orbit coupling comes out unstable in second variation. Self-consistent runs, which don't need that response, weren't made. An unstable response may be the method's fault, or the calculated collinear order may be no minimum.", "The remaining notes are on the crystal's structure and ground state.", "The magnetic order is undecided, since the lowest states are too close to rank with confidence. The spins lie 7.4 Å or more apart and hardly couple, so they would be paramagnetic at all but the lowest temperatures.", "The gap depends on the order: in r²SCAN+U+rVV10 and on the same k-points, another state, with a net moment of 5.0 μB per formula unit, has a gap that is 0.05 eV narrower."]}, "run_times": {"this_calculation": ["r²SCAN single point with force-theorem magnetic anisotropy, stopped by an error, 3 runs (22 atoms, 3×3×3 k-mesh, spin-polarised): 66 to 95 s each on 16 vCPUs (Intel Xeon), summing to 3.8 min.", "r²SCAN single point (22 atoms, 3×3×3 k-mesh, spin-polarised): 52 s on 4 vCPUs (Intel Xeon).", "pymatgen, Ewald sums of magnetic dipoles: 1 s on 4 vCPUs (Intel Xeon).", "Together these used 64 vCPU-minutes."]}}